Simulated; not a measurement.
{"formula": "K4FeNp3O12", "space_group": "Im-3m", "property": "magnetic ground state among collinear orders", "method": {"name": "r²SCAN", "program": "dft", "known_error": "On compounds of Ce, Yb and the actinides in our tests, it told rightly whether a magnet has a net moment or is an antiferromagnet in 29 of 41, and gave moments to 30 of 43 that have no magnetic order."}, "notes": ["The moments are spins alone, and a site's is that within a sphere whose radius is about 0.4 of its atom's shortest bond.", "The values with spin–orbit coupling rest on a further run, with no atom moved and the spins started along c. All the others leave it out. A small change in an actinide's spin doesn't show that the coupling matters little.", "A partly filled 5f shell has several states in r²SCAN, and a calculation can end in one that is up to 0.1 eV per atom above the lowest, with another gap and another ranking of the magnetic orders.", "The moments on neptunium are the spins alone, without the orbital moment, which opposes the spin and is usually as large or larger. The real moments on neptunium, and their order, may be quite different, or they may vanish.", "Plain r²SCAN's moments in the antiferromagnetic metals that we tested were about right where the measured ones are large, but 1 to 2 μB too high where those are about 2 μB or less. Plain r²SCAN also gives moments, small or large, to many metals that have no magnetic order.", "Without a U, r²SCAN can turn an insulating oxide or halide with moments into a metal."], "caution": "Some of these results are doubtful; see the notes after them.", "structure": {"cell": {"a": 8.385}, "sites": [["K", "8c", 0.25, 0.25, 0.25], ["Fe", "2a", 0, 0, 0], ["Np", "6b", 0, 0.5, 0.5], ["O", "12d", 0.25, 0, 0.5], ["O", "12e", 0.2636, 0, 0]], "relaxed_in": "r²SCAN", "starting_structure": "a calculated one from the Alexandria database"}, "values": {"magnetic_order": "antiferromagnetic", "kind_of_order_is_decided_in_this_method": true, "net_moment_μB_per_formula_unit": 0.0, "site_moments_μB": {"Fe": [3.45, -3.45], "Np": [1.11, -1.11, 0.98, -0.98]}, "with_spin_orbit": {"sizes_of_spin_moments_μB": {"Fe": 3.54, "Np": {"from": 0.9, "to": 1.02}}}, "without_it_on_the_same_k_points": {"sizes_of_spin_moments_μB": {"Fe": 3.45, "Np": {"from": 0.98, "to": 1.11}}}, "list_of_orders": [{"order": "the ground state's order (spins opposed in none of the Fe–Np pairs at 4.15 Å, all of the Np–Np pairs at 4.15 Å, none of the Fe–Np pairs at 4.21 Å and all of the Np–Np pairs at 4.21 Å)", "energy_meV_per_magnetic_atom": -8.6}, {"order": "parallel spins", "energy_meV_per_magnetic_atom": 0}, {"order": "spins opposed in half of the Fe–Np pairs at 4.15 Å, half of the Np–Np pairs at 4.15 Å, 1/4 of the Fe–Np pairs at 4.21 Å and 3/4 of the Np–Np pairs at 4.21 Å", "energy_meV_per_magnetic_atom": 9.2}, {"order": "spins opposed in all of the Fe–Np pairs at 4.15 Å, all of the Np–Np pairs at 4.15 Å, all of the Fe–Np pairs at 4.21 Å and all of the Np–Np pairs at 4.21 Å", "energy_meV_per_magnetic_atom": 27}, {"order": "Fe opposed to Np (spins opposed in all of the Fe–Np pairs at 4.15 Å, none of the Np–Np pairs at 4.15 Å, all of the Fe–Np pairs at 4.21 Å and none of the Np–Np pairs at 4.21 Å)", "energy_meV_per_magnetic_atom": 36}]}, "ground_state": {"method": "r²SCAN", "program": "dft", "energy_above_hull_meV_per_atom": 51}, "notes_on_the_results": {"notes": ["By their coarse meshes of k-points, the list's energies can be several meV off.", "Spins are opposed in all of the Np–Np pairs at 4.19 Å and in all of the Fe–Np pairs at 5.93 Å. The pairs that O bridges at over 140° are Fe–O–Np at 4.19 Å (180°), all parallel; and Np–O–Np at 4.19 Å (180°), all opposed.", "This is the lowest state found from 19 collinear starts. The list's distances and energies, per Fe or Np atom, are from rougher runs with fewer k-points, on one structure close to the final one. With the two compared states relaxed and with the full k-points, this state lies 9.2 meV per Fe or Np atom below parallel spins. The list leaves out further states, from +18.9 up.", "The starting structure's symmetry leaves electrons in a partly filled degenerate level, so strains that split it were tried too, and led to this state. Parallel spins weren't found with the same distortion, so the small difference between the two may hold more than a coupling of the spins.", "A distortion to a lower symmetry strains the crystal by up to 0.9% and shifts atoms by up to 0.09 Å, which is averaged out in the structure that is given. Before that averaging, Fe has 6 O (2 at 2.10 and 4 at 2.27 Å); 1/3 of Np has 6 O (2 at 2.05 and 4 at 2.07 Å) and 2/3 has 6 O (2 at 1.95, 2 at 2.08 and 2 at 2.14 Å).", "The ground state's Fermi level lies about 0.2 eV above a gap of about 1.5 eV, with 2 electrons between them for every 40 atoms. A functional without exact exchange, or a high symmetry, can spread out a carrier that the real crystal traps. r²SCAN puts the filled 5f levels of neptunium too high and the empty ones too low, which can close a gap.", "Spin–orbit coupling takes the ground state's density of states at the Fermi level from 0.24 to 0.39 per eV per atom."]}}